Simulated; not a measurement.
{"formula": "Ni14GaP", "space_group": "P4/mmm", "property": "orbital make-up of the electronic states", "method": {"name": "r²SCAN, with Löwdin's projections of the states", "program": "our DFT code", "known_error": "In our tests on 61 crystals, our DFT code and VASP agreed within 0.05 eV on a centre and 1 point on a share nine times in ten, but another choice of orbitals often changes a share by 10 to 60% of itself, and typically moves a centre by 0.1 eV, or by 0.3 for an early metal's d and 0.7 for a metal's p."}, "notes": ["Our DFT code projects the states on free atoms' orbitals, made orthogonal by Löwdin's method, and our own script averages over energy, so counts and shares are approximate.", "A shell's centre is the mean energy of the middle 80% of its filled states, over all its element's atoms, and its marks are the means around their 10% and 90% points. Its count includes its share of the bonds, so a formally empty shell has one too.", "Energies are from the Fermi level, and states are counted down to −12 eV, or −17 for Ga 4s, Ga 4p and P 3p. A shell may have gaps between its marks, so its centre is a mean and needn't be a level. Weight in a distant band can pull a mark far out, and the centre too.", "Densities of states are of both spins, and are converged to about 5%, except beside narrow peaks and in dips. Those at the Fermi level are averaged over about 0.1 eV, so beside a steep edge they take in its tail.", "The rest of the states lies in shells that aren't named, such as most elements' outer s, or in no orbital, as between the atoms. Most metals' empty p shells aren't projected on, so their neighbours' counts and shares take in part of that weight.", "The remaining notes are on the crystal's structure and ground state.", "r²SCAN can give a metal moments that are too large, or that the real one lacks, and can choose the wrong order."], "structure": {"cell": {"a": 4.958, "c": 6.914}, "sites": [["Ni", "1a", 0, 0, 0], ["Ni", "1c", 0.5, 0.5, 0], ["Ni", "2e", 0, 0.5, 0.5], ["Ni", "2f", 0, 0.5, 0], ["Ni", "8r", 0.2536, 0.2536, 0.2497], ["Ga", "1b", 0, 0, 0.5], ["P", "1d", 0.5, 0.5, 0.5]], "relaxed_in": "r²SCAN", "starting_structure": "a calculated one from the Alexandria database"}, "values": {"filled_shells": {"Ni 3d": {"electrons_per_atom": 8.8, "centre_eV": -2.29, "lower_mark_eV": -4.3, "upper_mark_eV": -0.8}, "Ga 4s": {"electrons_per_atom": 1.3, "centre_eV": -8.07, "lower_mark_eV": -9.6, "upper_mark_eV": -3.1}, "Ga 4p": {"electrons_per_atom": 2.7, "centre_eV": -4.6, "lower_mark_eV": -7.6, "upper_mark_eV": -1.7}, "P 3p": {"electrons_per_atom": 3.8, "centre_eV": -5.89, "lower_mark_eV": -8.0, "upper_mark_eV": -2.3}}, "states_at_the_fermi_level_per_eV_per_atom": 1.19, "mean_states_per_eV_per_atom_in_ranges_from_the_fermi_level": {"−1.5 to 0 eV": 1.68, "−0.3 to 0 eV": 1.01, "0 to 0.3 eV": 1.17, "0 to 1.5 eV": 0.58}, "shares_at_the_fermi_level_percent": {"Ni 3d": 92, "P 3p": 1, "Ga 4p": 1, "the rest": 6}, "states_at_the_fermi_level_per_eV_per_atom_of_its_element": {"Ni 3d": 1.24, "Ga 4s": 0.074, "Ga 4p": 0.19, "P 3p": 0.27}}, "ground_state": {"method": "r²SCAN", "program": "our DFT code", "energy_above_hull_meV_per_atom": 87, "magnetic_order": "ferromagnetic"}, "notes_on_the_results": {"notes": ["Within 1.5 eV of the Fermi level the density of states, per eV and atom and averaged over about 0.1 eV, is highest (2.68) at −1.10 eV. Within 1.5 eV of the Fermi level it is lowest (0.32) at the upper end of that range."]}, "run_times": {"this_property": ["Our DFT code, r²SCAN single point with density of states (16 atoms, 245 k-points, 1,690-point k-mesh for the density of states, spin-polarised): 83 s on 16 vCPUs (Intel Xeon)."]}}